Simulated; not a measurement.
{"formula": "SrCaIn4O8", "space_group": "R3m", "property": "spin–orbit splittings at the band edges", "method": {"name": "r²SCAN with spin–orbit coupling", "program": "dft", "known_error": "In our tests on 11 semiconductors with no atom heavier than tellurium, r²SCAN's split-off energies were typically 5% under the measured ones (in Carrier and Wei, arXiv:cond-mat/0403409), while its gaps are usually too narrow, and its spin splittings have had only one test against measurement (Sakano et al., arXiv:1205.3005)."}, "notes": ["The bands, and so the gap, were made self-consistent with spin–orbit coupling, with no atom moved.", "Coordinates of k are in the reciprocal axes of the conventional cell.", "The remaining notes are on the crystal's structure and ground state.", "The gap of an oxide of Zn, Cd, In or tetravalent Sn in r²SCAN is often half the real one."], "caution": "Some of these results are doubtful; see the notes after them.", "structure": {"cell": {"a": 6.607, "c": 16.298}, "sites": [["Sr", "3a", 0, 0, 0], ["Ca", "3a", 0, 0, 0.3765], ["In", "3a", 0, 0, 0.7591], ["In", "9b", 0.1633, 0.8367, 0.2121], ["O", "3a", 0, 0, 0.1429], ["O", "3a", 0, 0, 0.6235], ["O", "9b", 0.1592, 0.8408, 0.4697], ["O", "9b", 0.1865, 0.8135, 0.9494]], "relaxed_in": "r²SCAN", "starting_structure": "a calculated one from the Alexandria database"}, "values": {"r²SCAN_gap_without_the_coupling_eV": 1.26, "r²SCAN_gap_with_the_coupling_eV": 1.25, "valence_top_at": "near k = (0.08, 0.46, 1)", "conduction_bottom_at": "Γ", "valence_spin_splitting_meV": 12, "valence_spin_splitting_coefficient_α_eV_Å": 0.09, "conduction_spin_splitting_meV": 0, "conduction_spin_splitting_coefficient_α_eV_Å": "under 0.05"}, "ground_state": {"method": "r²SCAN", "program": "dft", "energy_above_hull_meV_per_atom": 104, "magnetic_order": "none"}, "notes_on_the_results": {"notes": ["r²SCAN's gap with the coupling, 1.25 eV, is well under HSE06's with spin–orbit coupling, 2.22, which can make the spin splittings many times too large.", "Without the coupling, neither edge is a threefold level that lies clear of the other bands, so no split-off energy is given.", "Spins at the valence edge: the band's two branches lie 12 meV apart. The edge lies 0.079 Å⁻¹ from the zone-boundary point k = (0, 0.5, 1), where time reversal makes them meet, and 3.2 meV higher than the band there. Near that point they part by 2αk, with a linear coefficient α of 0.09 eV Å along [1 0 0], under 0.05 roughly along [1 3 −1], and next to nothing at right angles to both. The spins keep mostly to one axis, roughly along [1 2 1]. Their component along it makes up 95% of their squared length, with each direction of k weighted by its splitting squared. The points that are equivalent to it, or nearly, have other axes, and over them all the share is 50%. Rashba's pattern makes up 53% of the spins' squared length, with the same weights.", "Spins at the conduction edge: the band's two branches lie within 1 meV of each other. Near Γ they have no splitting that is linear in k, or one with a coefficient under 0.05 eV Å. The fit gives about 0.025, which is too small to be resolved here."]}, "run_times": {"this_property": ["r²SCAN+SOC single point with band energies (14 atoms, 4×4×4 k-mesh, with a search for the band edges over many further k-points): 28 s on 16 vCPUs (AMD EPYC)."]}}